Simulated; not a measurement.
{"formula": "Y2Ir3AlSi4", "space_group": "P-4m2", "property": "plasma frequency and Fermi velocity", "method": {"name": "r²SCAN", "program": "The DFT code and BoltzTraP2 26.3.1", "known_error": "In our tests on 28 metals, its plasma frequencies missed the measured ones by 13% in the median and were mostly too high, most of all in the magnets Fe and FeSn, at 1.7 and 2.6 times the measured."}, "notes": ["BoltzTraP2 interpolated the bands from 315 irreducible k-points. The sums over the Fermi surface are at 300 K, without spin–orbit coupling. The plasma frequency is Drude's, unscreened. All electrons are taken to have one mean free path λ, which isn't calculated. Correlations that make electrons heavier are left out."], "values": {"plasma_frequency_eV": 4.43, "rms_fermi_velocity_1e5_m_per_s": 5.28, "resistivity_times_mean_free_path_1e-16_ohm_m2": 14.1, "lowest_plasma_frequency_eV": 2.54, "highest_plasma_frequency_eV": 5.12, "resistivity_times_mean_free_path_along_best_axis_1e-16_ohm_m2": 10.8, "resistivity_times_mean_free_path_along_worst_axis_1e-16_ohm_m2": 36.7}, "structure": {"cell": {"a": 4.051, "c": 10.249}, "sites": [["Y", "2g", 0, 0.5, 0.2554], ["Ir", "1a", 0, 0, 0], ["Ir", "2g", 0, 0.5, 0.6248], ["Al", "1b", 0.5, 0.5, 0], ["Si", "1c", 0.5, 0.5, 0.5], ["Si", "1d", 0, 0, 0.5], ["Si", "2g", 0, 0.5, 0.8552]], "relaxed_in": "r²SCAN", "starting_structure": "a calculated one from the Alexandria database"}, "ground_state": {"method": "r²SCAN", "program": "dft", "energy_above_hull_meV_per_atom": 62, "magnetic_order": "none"}, "notes_on_the_results": {"notes": ["The plasma frequency is 5.12 eV in the ab plane and 2.54 along c, with a root mean square of 4.43. On their own k-mesh, these sums have 0.45 states per eV and atom at the Fermi level.", "The resistivity times λ is 10.8 × 10⁻¹⁶ Ω m² in the ab plane and 36.7 along c, with a harmonic mean of 14.1."]}, "run_times": {"this_property": ["r²SCAN single point with band energies (10 atoms, 256 k-points, bands at 56 k-points): 18 s on 4 vCPUs (AMD EPYC).", "r²SCAN single point with band energies, 4 runs (10 atoms, 256 k-points): from 9 s (bands at 135 k-points) to 25 s (bands at 320 k-points) on 16 vCPUs (AMD EPYC), summing to 65 s.", "BoltzTraP2, band interpolation and Boltzmann transport, 3 runs (10 atoms, 7 bands): from 4 s (56 irreducible k-points) to 5 s (315 irreducible k-points) on 4 vCPUs (AMD EPYC), summing to 14 s.", "Together these used 19 vCPU-minutes."]}}